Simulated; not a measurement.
{"material": "β-Al₀.₅In₀.₂₅Ga₁.₂₅O₃/β-Ga₂O₃ on β-Ga₂O₃(010)", "family": "junctions of β-Ga₂O₃'s alloys", "design": {"substrate": "beta-Ga2O3", "face": "010", "first": "beta-Al0.5In0.25Ga1.25O3", "second": "beta-Ga2O3"}, "junction": "β-Al₀.₅In₀.₂₅Ga₁.₂₅O₃/β-Ga₂O₃ on β-Ga₂O₃(010)", "structure": "β-gallia", "substrate": "β-Ga₂O₃", "face": "(010)", "method": {"program": "dft", "version": "0.2.0 for most permittivities and relaxations of superlattices", "settings": "PAW at 520 eV. Each layer is relaxed in r²SCAN as a strained bulk crystal. Its band edges are those of a dielectric-dependent hybrid, which is PBE0 with its share of exact exchange set once to the inverse of the layer's electronic permittivity in r²SCAN. r²SCAN adds the shifts from a finer k-mesh and from spin–orbit coupling. The potentials at the atoms of an r²SCAN superlattice line up the two layers, whose middles are held while the interfaces relax, and the barriers are the mean of its two interfaces'."}, "check_against_measurements": {"summary": "The barrier for electrons was compared with 10 measured junctions of β-(Al,Ga)₂O₃ on β-Ga₂O₃ (Bhuiyan et al., 2020, 2021 and 2023; Wakabayashi et al., 2018), each a valence offset from photoemission plus measured gaps, with up to 52% Al, which was rounded to eighths. Its mean error was 0.07 eV in a value and 0.12 eV in a change between two junctions, but nine of the ten come from one laboratory and are uncertain by 0.15 to 0.2 eV, and four are on (100), which isn't offered here since its calculated value depends by up to 0.2 eV on where the alloy's cell is cut. The barrier for holes, on which the type of alignment rests, failed its check, and the face's effect, alloys with In or more Al, other substrates and the gaps are unchecked.", "properties": {"barrier for electrons": {"bar": "met", "least_change_taken_as_resolved": "0.2 eV"}}, "failed": {"barrier for holes": "an error in a change of 0.133 eV, against a bar of 0.06 and 0.125 for predicting no change"}}, "warnings": "An alloy is one small ordered cell, the interfaces are undoped, and the atoms don't vibrate. Whether a layer could be grown, or would relax its strain, separate or take another structure, is untested.", "definitions": "The barrier for electrons is the second layer's conduction edge less the first's, and that for holes is the first's valence edge less the second's. Of the four methods, the last is the result, and the only one that the check against measurements speaks of. The substrate only sets the lattice in the plane. Strain is positive under tension, against a lattice that in an alloy is interpolated linearly between calculated ones.", "barriers_from_the_first_layer_into_the_second_eV": {"r²SCAN": {"electrons": -0.221, "holes": 0.192}, "HSE06": {"electrons": -0.178, "holes": 0.194}, "dielectric-dependent hybrid": {"electrons": -0.23, "holes": 0.1}, "that hybrid with spin–orbit coupling": {"electrons": -0.23, "holes": 0.099}}, "calculated_alignment": "between straddling and staggered, as one barrier is under 0.1 eV", "layers": [{"material": "β-Al₀.₅In₀.₂₅Ga₁.₂₅O₃", "is_an_ordered_model_of_an_alloy": true, "strains_along_the_cell_vectors_in_the_plane_percent": [-0.09, -0.57], "principal_strains_in_the_plane_percent": [-0.87, 0.04], "strain_along_the_growth_percent": 0.02, "mean_bonds_A": {"In–O": 2.13, "Ga–O": 1.994, "Al–O": 1.953, "Ga–O in tetrahedra": 1.843}, "electronic_permittivity_r2scan": 3.59, "share_of_exact_exchange": 0.279, "orbitals_of_the_edges_r2scan": {"valence": {"O 2p": 0.983, "Ga 3d": 0.01}, "conduction": {"O 2s": 0.295, "O 2p": 0.065, "In 5s": 0.134, "Ga 4s": 0.417, "Ga 4p": 0.007, "Al 3s": 0.076}}, "gap_eV": {"r²SCAN": 3.052, "HSE06": 4.154, "dielectric-dependent hybrid": 5.17, "that hybrid with spin–orbit coupling": 5.172}, "structure_before_relaxing_A": {"symbols": ["O", "O", "O", "O", "O", "O", "O", "O", "O", "O", "O", "O", "In", "Ga", "Al", "Al", "Ga", "Ga", "Ga", "Ga"], "cell": [[5.809, 0.0, 0.0], [-2.925066, 11.899769, 0.0], [0.0, 0.0, 3.061664]], "positions": [[0.156354, 1.963462, 0.0], [2.764431, 2.05866, 0.0], [0.04208, 5.902285, 0.0], [2.841854, 5.997484, 0.0], [0.119503, 9.841109, 0.0], [2.72758, 9.936307, 0.0], [4.304387, 0.047599, 1.530832], [1.582036, 3.891225, 1.530832], [4.190113, 3.986423, 1.530832], [-1.306179, 7.913346, 1.530832], [1.301898, 8.008545, 1.530832], [-1.420453, 11.85217, 1.530832], [2.990452, 4.045922, 0.0], [-0.106518, 7.853848, 0.0], [1.356015, 1.903963, 1.530832], [1.527919, 9.995806, 1.530832], [4.354899, 1.070979, 0.0], [-1.470965, 10.82879, 0.0], [-0.008432, 4.878905, 1.530832], [2.892366, 7.020864, 1.530832]]}, "structure_after_relaxing_A": {"symbols": ["O", "O", "O", "O", "O", "O", "O", "O", "O", "O", "O", "O", "In", "Ga", "Al", "Al", "Ga", "Ga", "Ga", "Ga"], "cell": [[5.809, 0.0, 0.0], [-2.925066, 11.899769, 0.0], [0.0, 0.0, 3.05456]], "positions": [[0.168385, 1.797324, 0.0], [2.676492, 1.885852, -0.0], [0.101921, 5.971237, 0.0], [2.877726, 6.171885, 0.0], [0.150433, 9.895926, 0.0], [2.669396, 9.965384, -0.0], [4.296772, -0.034279, 1.52728], [1.455451, 3.747541, 1.52728], [4.353559, 3.930125, 1.52728], [-1.253435, 7.993791, 1.52728], [1.32142, 8.135084, 1.52728], [-1.465268, 11.826203, 1.52728], [2.962208, 4.046652, -0.0], [-0.058073, 7.921743, 0.0], [1.294874, 1.770727, 1.52728], [1.508386, 10.041201, 1.52728], [4.322955, 0.992035, -0.0], [-1.496774, 10.805532, -0.0], [0.034747, 4.939457, 1.52728], [2.918167, 7.19427, 1.52728]]}}, {"material": "β-Ga₂O₃", "is_an_ordered_model_of_an_alloy": false, "strains_along_the_cell_vectors_in_the_plane_percent": [0.0, 0.0], "principal_strains_in_the_plane_percent": [0.0, 0.0], "strain_along_the_growth_percent": -0.0, "mean_bonds_A": {"Ga–O": 1.998, "Ga–O in tetrahedra": 1.844}, "electronic_permittivity_r2scan": 3.77, "share_of_exact_exchange": 0.265, "orbitals_of_the_edges_r2scan": {"valence": {"O 2p": 0.986, "Ga 4p": 0.005, "Ga 3d": 0.007}, "conduction": {"O 2s": 0.318, "O 2p": 0.009, "Ga 4s": 0.66, "Ga 4p": 0.012}}, "gap_eV": {"r²SCAN": 3.023, "HSE06": 4.17, "dielectric-dependent hybrid": 5.04, "that hybrid with spin–orbit coupling": 5.041}, "structure_before_relaxing_A": {"symbols": ["O", "O", "O", "O", "O", "O", "O", "O", "O", "O", "O", "O", "Ga", "Ga", "Ga", "Ga", "Ga", "Ga", "Ga", "Ga"], "cell": [[5.809, 0.0, 0.0], [-2.925066, 11.899769, 0.0], [0.0, 0.0, 3.039]], "positions": [[0.156354, 1.963462, 0.0], [2.764431, 2.05866, 0.0], [0.04208, 5.902285, 0.0], [2.841854, 5.997484, 0.0], [0.119503, 9.841109, 0.0], [2.72758, 9.936307, 0.0], [4.304387, 0.047599, 1.5195], [1.582036, 3.891225, 1.5195], [4.190113, 3.986423, 1.5195], [-1.306179, 7.913346, 1.5195], [1.301898, 8.008545, 1.5195], [-1.420453, 11.85217, 1.5195], [2.990452, 4.045922, 0.0], [-0.106518, 7.853848, 0.0], [1.356015, 1.903963, 1.5195], [1.527919, 9.995806, 1.5195], [4.354899, 1.070979, 0.0], [-1.470965, 10.82879, 0.0], [-0.008432, 4.878905, 1.5195], [2.892366, 7.020864, 1.5195]]}, "structure_after_relaxing_A": {"symbols": ["O", "O", "O", "O", "O", "O", "O", "O", "O", "O", "O", "O", "Ga", "Ga", "Ga", "Ga", "Ga", "Ga", "Ga", "Ga"], "cell": [[5.809, 0.0, 0.0], [-2.925066, 11.899769, 0.0], [0.0, 0.0, 3.038931]], "positions": [[0.15384, 1.95406, 0.0], [2.766487, 2.062662, 0.0], [0.036774, 5.905395, 0.0], [2.84716, 5.994374, 0.0], [0.117447, 9.837107, 0.0], [2.730094, 9.945709, 0.0], [4.309693, 0.04449, 1.519465], [1.57998, 3.887223, 1.519465], [4.192627, 3.995825, 1.519465], [-1.308693, 7.903944, 1.519465], [1.303954, 8.012546, 1.519465], [-1.425759, 11.855279, 1.519465], [2.983887, 4.061075, 0.0], [-0.099953, 7.838694, 0.0], [1.36258, 1.88881, 1.519465], [1.521354, 10.01096, 1.519465], [4.352297, 1.077577, 0.0], [-1.468363, 10.822192, 0.0], [-0.00583, 4.872308, 1.519465], [2.889764, 7.027461, 1.519465]]}}], "superlattice": {"thicknesses_A": {"β-Al₀.₅In₀.₂₅Ga₁.₂₅O₃": 10.7, "β-Ga₂O₃": 10.6}, "atoms_held": [2, 5, 9, 12, 16, 19, 22, 25, 29, 32, 36, 39, 44, 47, 50, 53, 58, 61, 64, 67, 71, 74, 78, 81, 85, 88, 93, 96, 100, 103, 107, 110, 113, 116, 121, 124, 127, 130, 135, 138], "structure_before_relaxing_A": {"symbols": ["O", "O", "O", "O", "O", "O", "O", "O", "O", "O", "O", "O", "O", "O", "O", "O", "O", "O", "O", "O", "O", "O", "O", "O", "O", "O", "O", "O", "O", "O", "O", "O", "O", "O", "O", "O", "O", "O", "O", "O", "O", "O", "In", "In", "In", "In", "Ga", "Ga", "Ga", "Al", "Al", "Al", "Al", "Al", "Al", "Al", "Ga", "Ga", "Ga", "Ga", "Ga", "Ga", "Ga", "Ga", "Ga", "Ga", "Ga", "Ga", "Ga", "Ga", "O", "O", "O", "O", "O", "O", "O", "O", "O", "O", "O", "O", "O", "O", "O", "O", "O", "O", "O", "O", "O", "O", "O", "O", "O", "O", "O", "O", "O", "O", "O", "O", "O", "O", "O", "O", "O", "O", "O", "O", "O", "O", "Ga", "Ga", "Ga", "Ga", "Ga", "Ga", "Ga", "Ga", "Ga", "Ga", "Ga", "Ga", "Ga", "Ga", "Ga", "Ga", "Ga", "Ga", "Ga", "Ga", "Ga", "Ga", "Ga", "Ga", "Ga", "Ga", "Ga", "Ga"], "cell": [[5.809, 0.0, 0.0], [-2.925066, 11.899769, 0.0], [0.0, 0.0, 21.327218]], "positions": [[0.168385, 1.797324, 0.0], [0.168385, 1.797324, 3.05456], [0.168385, 1.797324, 6.10912], [0.168385, 1.797324, 9.16368], [2.676492, 1.885852, 3.05456], [2.676492, 1.885852, 6.10912], [2.676492, 1.885852, 9.16368], [0.101921, 5.971237, 0.0], [0.101921, 5.971237, 3.05456], [0.101921, 5.971237, 6.10912], [0.101921, 5.971237, 9.16368], [2.877726, 6.171885, 3.05456], [2.877726, 6.171885, 6.10912], [2.877726, 6.171885, 9.16368], [0.150433, 9.895926, 0.0], [0.150433, 9.895926, 3.05456], [0.150433, 9.895926, 6.10912], [0.150433, 9.895926, 9.16368], [2.669396, 9.965384, 3.05456], [2.669396, 9.965384, 6.10912], [2.669396, 9.965384, 9.16368], [1.371706, 11.86549, 1.52728], [1.371706, 11.86549, 4.58184], [1.371706, 11.86549, 7.6364], [1.455451, 3.747541, 1.52728], [1.455451, 3.747541, 4.58184], [1.455451, 3.747541, 7.6364], [1.455451, 3.747541, 10.69096], [4.353559, 3.930125, 1.52728], [4.353559, 3.930125, 4.58184], [4.353559, 3.930125, 7.6364], [-1.253435, 7.993791, 1.52728], [-1.253435, 7.993791, 4.58184], [-1.253435, 7.993791, 7.6364], [-1.253435, 7.993791, 10.69096], [1.32142, 8.135084, 1.52728], [1.32142, 8.135084, 4.58184], [1.32142, 8.135084, 7.6364], [-1.465268, 11.826203, 1.52728], [-1.465268, 11.826203, 4.58184], [-1.465268, 11.826203, 7.6364], [-1.465268, 11.826203, 10.69096], [2.962208, 4.046652, 0.0], [2.962208, 4.046652, 3.05456], [2.962208, 4.046652, 6.10912], [2.962208, 4.046652, 9.16368], [-0.058073, 7.921743, 3.05456], [-0.058073, 7.921743, 6.10912], [-0.058073, 7.921743, 9.16368], [1.294874, 1.770727, 1.52728], [1.294874, 1.770727, 4.58184], [1.294874, 1.770727, 7.6364], [1.508386, 10.041201, 1.52728], [1.508386, 10.041201, 4.58184], [1.508386, 10.041201, 7.6364], [1.508386, 10.041201, 10.69096], [4.322955, 0.992035, 0.0], [4.322955, 0.992035, 3.05456], [4.322955, 0.992035, 6.10912], [4.322955, 0.992035, 9.16368], [-1.496774, 10.805532, 3.05456], [-1.496774, 10.805532, 6.10912], [-1.496774, 10.805532, 9.16368], [0.034747, 4.939457, 1.52728], [0.034747, 4.939457, 4.58184], [0.034747, 4.939457, 7.6364], [2.918167, 7.19427, 1.52728], [2.918167, 7.19427, 4.58184], [2.918167, 7.19427, 7.6364], [2.918167, 7.19427, 10.69096], [0.15384, 1.95406, 12.210426], [0.15384, 1.95406, 15.249357], [0.15384, 1.95406, 18.288288], [2.766487, 2.062662, 12.210426], [2.766487, 2.062662, 15.249357], [2.766487, 2.062662, 18.288288], [2.766487, 2.062662, 0.0], [0.036774, 5.905395, 12.210426], [0.036774, 5.905395, 15.249357], [0.036774, 5.905395, 18.288288], [2.84716, 5.994374, 12.210426], [2.84716, 5.994374, 15.249357], [2.84716, 5.994374, 18.288288], [2.84716, 5.994374, 0.0], [0.117447, 9.837107, 12.210426], [0.117447, 9.837107, 15.249357], [0.117447, 9.837107, 18.288288], [2.730094, 9.945709, 12.210426], [2.730094, 9.945709, 15.249357], [2.730094, 9.945709, 18.288288], [2.730094, 9.945709, 0.0], [4.309693, 0.04449, 10.69096], [4.309693, 0.04449, 13.729891], [4.309693, 0.04449, 16.768822], [4.309693, 0.04449, 19.807753], [1.57998, 3.887223, 13.729891], [1.57998, 3.887223, 16.768822], [1.57998, 3.887223, 19.807753], [4.192627, 3.995825, 10.69096], [4.192627, 3.995825, 13.729891], [4.192627, 3.995825, 16.768822], [4.192627, 3.995825, 19.807753], [-1.308693, 7.903944, 13.729891], [-1.308693, 7.903944, 16.768822], [-1.308693, 7.903944, 19.807753], [1.303954, 8.012546, 10.69096], [1.303954, 8.012546, 13.729891], [1.303954, 8.012546, 16.768822], [1.303954, 8.012546, 19.807753], [-1.425759, 11.855279, 13.729891], [-1.425759, 11.855279, 16.768822], [-1.425759, 11.855279, 19.807753], [2.983887, 4.061075, 12.210426], [2.983887, 4.061075, 15.249357], [2.983887, 4.061075, 18.288288], [-0.099953, 7.838694, 12.210426], [-0.099953, 7.838694, 15.249357], [-0.099953, 7.838694, 18.288288], [-0.099953, 7.838694, 0.0], [1.36258, 1.88881, 10.69096], [1.36258, 1.88881, 13.729891], [1.36258, 1.88881, 16.768822], [1.36258, 1.88881, 19.807753], [1.521354, 10.01096, 13.729891], [1.521354, 10.01096, 16.768822], [1.521354, 10.01096, 19.807753], [4.352297, 1.077577, 12.210426], [4.352297, 1.077577, 15.249357], [4.352297, 1.077577, 18.288288], [-1.468363, 10.822192, 12.210426], [-1.468363, 10.822192, 15.249357], [-1.468363, 10.822192, 18.288288], [-1.468363, 10.822192, 0.0], [-0.00583, 4.872308, 10.69096], [-0.00583, 4.872308, 13.729891], [-0.00583, 4.872308, 16.768822], [-0.00583, 4.872308, 19.807753], [2.889764, 7.027461, 13.729891], [2.889764, 7.027461, 16.768822], [2.889764, 7.027461, 19.807753]]}, "structure_after_relaxing_A": {"symbols": ["O", "O", "O", "O", "O", "O", "O", "O", "O", "O", "O", "O", "O", "O", "O", "O", "O", "O", "O", "O", "O", "O", "O", "O", "O", "O", "O", "O", "O", "O", "O", "O", "O", "O", "O", "O", "O", "O", "O", "O", "O", "O", "In", "In", "In", "In", "Ga", "Ga", "Ga", "Al", "Al", "Al", "Al", "Al", "Al", "Al", "Ga", "Ga", "Ga", "Ga", "Ga", "Ga", "Ga", "Ga", "Ga", "Ga", "Ga", "Ga", "Ga", "Ga", "O", "O", "O", "O", "O", "O", "O", "O", "O", "O", "O", "O", "O", "O", "O", "O", "O", "O", "O", "O", "O", "O", "O", "O", "O", "O", "O", "O", "O", "O", "O", "O", "O", "O", "O", "O", "O", "O", "O", "O", "O", "O", "Ga", "Ga", "Ga", "Ga", "Ga", "Ga", "Ga", "Ga", "Ga", "Ga", "Ga", "Ga", "Ga", "Ga", "Ga", "Ga", "Ga", "Ga", "Ga", "Ga", "Ga", "Ga", "Ga", "Ga", "Ga", "Ga", "Ga", "Ga"], "cell": [[5.809, 0.0, 0.0], [-2.925066, 11.899769, 0.0], [0.0, 0.0, 21.327218]], "positions": [[0.148201, 1.861232, 0.072003], [0.165314, 1.810481, 3.069865], [0.168385, 1.797324, 6.10912], [0.136422, 1.852245, 9.103667], [2.675991, 1.89193, 3.069878], [2.676492, 1.885852, 6.10912], [2.696822, 1.908689, 9.108182], [0.061519, 5.931187, -0.016752], [0.098611, 5.961746, 3.051773], [0.101921, 5.971237, 6.10912], [0.066093, 5.934951, 9.186626], [2.877384, 6.171199, 3.062804], [2.877726, 6.171885, 6.10912], [2.857781, 6.163044, 9.144766], [0.135855, 9.872175, 0.057104], [0.149253, 9.894038, 3.06246], [0.150433, 9.895926, 6.10912], [0.145287, 9.879345, 9.168955], [2.67147, 9.958858, 3.070158], [2.669396, 9.965384, 6.10912], [2.661292, 9.969092, 9.147378], [1.370359, 11.85961, 1.547857], [1.371706, 11.86549, 4.58184], [1.364318, 11.853378, 7.627699], [1.474177, 3.76087, 1.523803], [1.455451, 3.747541, 4.58184], [1.470833, 3.758489, 7.647868], [1.524635, 3.845546, 10.788812], [4.352941, 3.92405, 1.510214], [4.353559, 3.930125, 4.58184], [4.346043, 3.941254, 7.653128], [-1.252994, 7.977349, 1.536134], [-1.253435, 7.993791, 4.58184], [-1.253054, 7.991516, 7.640529], [-1.282575, 7.947533, 10.694165], [1.311593, 8.118374, 1.543951], [1.32142, 8.135084, 4.58184], [1.315037, 8.126845, 7.635806], [-1.46391, 11.846078, 1.546806], [-1.465268, 11.826203, 4.58184], [-1.467363, 11.831414, 7.636137], [-1.444596, 11.817548, 10.678029], [2.985433, 4.059863, -0.041834], [2.969518, 4.05625, 3.047308], [2.962208, 4.046652, 6.10912], [2.985953, 4.0601, 9.212928], [-0.057717, 7.908574, 3.058321], [-0.058073, 7.921743, 6.10912], [-0.069602, 7.88977, 9.176072], [1.312443, 1.796291, 1.565922], [1.294874, 1.770727, 4.58184], [1.309525, 1.787323, 7.61273], [1.495226, 10.027719, 1.564753], [1.508386, 10.041201, 4.58184], [1.504097, 10.028567, 7.626671], [1.496961, 10.022865, 10.65908], [4.329789, 1.00799, 0.042982], [4.323632, 1.000606, 3.065225], [4.322955, 0.992035, 6.10912], [4.322576, 0.98313, 9.144488], [-1.49792, 10.80315, 3.060509], [-1.496774, 10.805532, 6.10912], [-1.498883, 10.792943, 9.150147], [0.039862, 4.926556, 1.525286], [0.034747, 4.939457, 4.58184], [0.040658, 4.93283, 7.638352], [2.913752, 7.195839, 1.538593], [2.918167, 7.19427, 4.58184], [2.91713, 7.193456, 7.633191], [2.896431, 7.118585, 10.707323], [0.139745, 1.891699, 12.205945], [0.15384, 1.95406, 15.249357], [0.153591, 1.908311, 18.288246], [2.754259, 2.036803, 12.211598], [2.766487, 2.062662, 15.249357], [2.752815, 2.044881, 18.291975], [2.695872, 1.911451, 0.069814], [0.061893, 5.957618, 12.237407], [0.036774, 5.905395, 15.249357], [0.059289, 5.948287, 18.260264], [2.85193, 6.013958, 12.189885], [2.84716, 5.994374, 15.249357], [2.854959, 6.010588, 18.308017], [2.861355, 6.158838, 0.031654], [0.131742, 9.859304, 12.167169], [0.117447, 9.837107, 15.249357], [0.122009, 9.849669, 18.280074], [2.688568, 9.952582, 12.139438], [2.730094, 9.945709, 15.249357], [2.72736, 9.931761, 18.298628], [2.695675, 9.950604, 0.086524], [4.299996, -0.021794, 10.687269], [4.302126, 0.035731, 13.735859], [4.309693, 0.04449, 16.768822], [4.305565, 0.036558, 19.8114], [1.574421, 3.88278, 13.735264], [1.57998, 3.887223, 16.768822], [1.527445, 3.848587, 19.713779], [4.272168, 3.965983, 10.852092], [4.196128, 4.00605, 13.754709], [4.192627, 3.995825, 16.768822], [4.275064, 3.959711, 19.653808], [-1.314123, 7.926716, 13.730503], [-1.308693, 7.903944, 16.768822], [-1.28693, 7.955322, 19.806524], [1.31637, 8.09914, 10.685582], [1.309534, 8.026254, 13.729651], [1.303954, 8.012546, 16.768822], [1.301785, 8.051045, 19.812713], [-1.437149, 11.829533, 13.717741], [-1.425759, 11.855279, 16.768822], [-1.449257, 11.808426, 19.820632], [2.97275, 4.046283, 12.264791], [2.983887, 4.061075, 15.249357], [2.971131, 4.050633, 18.245321], [-0.088268, 7.881924, 12.219401], [-0.099953, 7.838694, 15.249357], [-0.092421, 7.872139, 18.276695], [-0.075919, 7.885497, 0.000167], [1.304627, 1.82831, 10.663544], [1.353781, 1.861534, 13.716973], [1.36258, 1.88881, 16.768822], [1.311141, 1.827715, 19.833264], [1.530171, 10.017001, 13.714214], [1.521354, 10.01096, 16.768822], [1.530945, 10.029383, 19.83812], [4.327176, 1.037507, 12.194023], [4.352297, 1.077577, 15.249357], [4.336501, 1.071178, 18.291334], [-1.489387, 10.793852, 12.194951], [-1.468363, 10.822192, 15.249357], [-1.473608, 10.813852, 18.283028], [-1.48554, 10.806892, 0.036472], [0.008544, 4.919082, 10.732391], [-0.004498, 4.88229, 13.729386], [-0.00583, 4.872308, 16.768822], [0.009039, 4.9159, 19.765713], [2.892333, 7.030034, 13.726311], [2.889764, 7.027461, 16.768822], [2.903611, 7.105406, 19.792171]]}}, "run_times": ["r²SCAN relaxation of a strained layer in the DFT code, 2 runs (20 atoms): 43 to 96 s each on 16 vCPUs (Intel Xeon).", "r²SCAN bands and permittivity of a strained layer in the DFT code, 2 runs (20 atoms): 376 to 545 s each on 16 vCPUs (AMD EPYC, Intel Xeon).", "r²SCAN, HSE06, dielectric-dependent hybrid and spin–orbit levels of a strained layer in the DFT code, 2 runs (20 atoms): 74 to 109 s each on 16 vCPUs (AMD EPYC).", "r²SCAN relaxation of the superlattice (140 atoms): 140 s on 16 vCPUs (AMD EPYC)."]}